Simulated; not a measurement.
{"formula": "MoO3", "space_group": "Pnma", "property": "Seebeck coefficient against doping and temperature", "of": {"carriers": "electrons"}, "method": {"name": "Boltzmann equation at a constant relaxation time, on HSE06's bands with spin–orbit coupling, as our own script fitted them to its levels and r²SCAN's", "program": "The DFT code and BoltzTraP2 26.3.1", "known_error": "In our only tests with gaps over 1 eV in r²SCAN, on three oxides and TiCoSb, whose gaps reach 2.2 eV, it fell short of all 14 measured coefficients, typically by a third."}, "notes": ["BoltzTraP2 interpolated the bands from 469 k-points that symmetry leaves distinct, and misses further points near the edges by about 1 meV.", "Each mass is that of one parabolic band with as many electrons and the same conductivity or Seebeck coefficient.", "The values without an axis are for grains of all orientations side by side.", "While one sign of carrier conducts, the coefficient depends on how the relaxation time changes with energy, and not on its length. The second set of values has scattering in proportion to the density of states, which in doped crystals missed measurements by more, nearly always falling short, and sometimes had the wrong sign.", "The highest power factor is sought among the dopings of 10¹⁷ to 10²¹ per cm³ that give the coefficient the carriers' own sign, and leave the Fermi level within 0.5 eV of the gap.", "Doping only moves the Fermi level in the static crystal's bands, which is crude at 10²¹ per cm³. Phonon drag and polarons are left out, and whether the crystal can be so doped or so heated isn't calculated.", "The remaining notes are on the crystal's structure and ground state.", "A crystal with this formula and space group has been made, but this one began from another, predicted structure, and needn't have the same arrangement of atoms.", "The gap in r²SCAN is typically 20 to 30% too narrow, by our tests."], "values": {"net_doping_per_cm3": [1e+18, 1e+19, 1e+20, 1e+21], "seebeck_coefficient_microvolt_per_K": {"300 K": [-605, -409, -224, -58], "600 K": [-686, -488, -291, -104], "900 K": [-725, -527, -329, -136]}, "seebeck_coefficient_with_scattering_by_density_of_states_microvolt_per_K": {"300 K": [-471, -281, -146, -52], "600 K": [-628, -431, -247, -92], "900 K": [-690, -492, -299, -120]}, "seebeck_coefficient_by_axis_microvolt_per_K": {"a": {"300 K": [-602, -407, -222, -58], "600 K": [-685, -487, -290, -103], "900 K": [-724, -526, -328, -136]}, "b": {"300 K": [-610, -414, -227, -59], "600 K": [-688, -490, -293, -105], "900 K": [-726, -528, -330, -136]}, "c": {"300 K": [-613, -417, -229, -60], "600 K": [-690, -492, -294, -105], "900 K": [-727, -529, -331, -137]}}, "conductivity_over_relaxation_time_1e18_per_ohm_m_s": {"300 K": [0.046, 0.46, 4.6, 44], "600 K": [0.045, 0.45, 4.4, 43], "900 K": [0.043, 0.43, 4.3, 41]}, "conductivity_over_relaxation_time_by_axis_1e18_per_ohm_m_s": {"a": {"300 K": [0.093, 0.92, 9.1, 85], "600 K": [0.088, 0.88, 8.7, 83], "900 K": [0.085, 0.85, 8.4, 81]}, "b": {"300 K": [0.023, 0.23, 2.3, 23], "600 K": [0.023, 0.23, 2.3, 22], "900 K": [0.022, 0.22, 2.2, 22]}, "c": {"300 K": [0.023, 0.23, 2.3, 23], "600 K": [0.023, 0.23, 2.3, 22], "900 K": [0.022, 0.22, 2.2, 22]}}, "fermi_level_above_the_conduction_band_bottom_eV": {"300 K": [-0.1, -0.03, 0.03, 0.17], "600 K": [-0.27, -0.15, -0.02, 0.16], "900 K": [-0.46, -0.28, -0.09, 0.15]}, "conductivity_mass_in_electron_masses": {"300 K": [0.61, 0.61, 0.62, 0.65], "600 K": [0.63, 0.63, 0.64, 0.66], "900 K": [0.65, 0.65, 0.66, 0.68]}, "seebeck_mass_in_electron_masses": {"300 K": [2.4, 2.4, 2.5, 2.0], "600 K": [2.2, 2.2, 2.2, 1.9], "900 K": [2.0, 2.0, 2.0, 1.8]}, "highest_power_factor_over_relaxation_time_1e10_W_per_m_K2_s": {"300 K": 26, "600 K": 54, "900 K": 79}, "doping_at_that_power_factor_per_cm3": {"300 K": 2e+20, "600 K": 4e+20, "900 K": 7e+20}, "seebeck_coefficient_at_that_power_factor_microvolt_per_K": {"300 K": -158, "600 K": -166, "900 K": -170}, "gap_of_these_bands_eV": 2.96}, "structure": {"cell": {"a": 7.186, "b": 5.565, "c": 5.523}, "sites": [["Mo", "4c", 0.2592, 0.25, 0.167], ["O", "4c", 0.4968, 0.25, 0.3115], ["O", "8d", 0.2151, 0.5078, 0.4743]], "relaxed_in": "r²SCAN", "starting_structure": "a guess, made by putting other elements into another crystal's structure, and relaxing or resizing it with learned potentials"}, "ground_state": {"method": "r²SCAN", "program": "dft", "energy_above_hull_meV_per_atom": 0, "magnetic_order": "none"}, "notes_on_the_results": {"notes": ["The bands are r²SCAN's, corrected by a fit to HSE06's own levels at 38 k-points. Near the edges the fit misses a point that is left out of it by about 1 meV, on average.", "The bands have a gap of 2.96 eV, against a gap of 2.07 eV in r²SCAN with spin–orbit coupling.", "Within 0.3 eV of their bottom, the conduction bands have minima at Γ (one valley), at the zone-boundary point k = (0, 0.5, 0.5) (one valley, 0.05 eV higher) and at Γ (one valley, 0.12 eV higher). Here k is in the reciprocal axes of the conventional cell. Valleys with a barrier of under 15 meV between them count as one."]}, "run_times": {"this_property": ["r²SCAN+SOC single point with band energies, 7 runs (16 atoms, 48 k-points): from 10 s (bands at 45 k-points) to 49 s (bands at 106 k-points) on 16 vCPUs, summing to 3.2 min.", "Gaussian-process model of a hybrid's correction to the bands, 3 runs: 3 to 4 s each on 4 vCPUs (AMD EPYC), summing to 10 s.", "HSE06+SOC single point with band energies, 2 runs (16 atoms, 3×3×3 k-mesh, light settings): 56 s (bands at 12 k-points) and 57 s (bands at 18 k-points) on 16 vCPUs (AMD EPYC).", "BoltzTraP2, band interpolation and Boltzmann transport (16 atoms, 14 bands, 469 irreducible k-points): 9 s on 4 vCPUs (AMD EPYC).", "BoltzTraP2, band interpolation and search for valleys (16 atoms, 14 bands, 469 irreducible k-points): 5 s on 4 vCPUs (AMD EPYC).", "Together these used 83 vCPU-minutes."]}}